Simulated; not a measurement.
{"formula": "Y8GaAs3Se4", "space_group": "R-3m", "property": "orbital make-up of the electronic states", "method": {"name": "r²SCAN, with Löwdin's projections of the states", "program": "our DFT code", "known_error": "In our tests on 61 crystals, our DFT code and VASP agreed within 0.05 eV on a centre and 1 point on a share nine times in ten, but another choice of orbitals often changes a share by 10 to 60% of itself, and typically moves a centre by 0.1 eV, or by 0.3 for an early metal's d and 0.7 for a metal's p."}, "notes": ["Our DFT code projects the states on free atoms' orbitals, made orthogonal by Löwdin's method, and our own script averages over energy, so counts and shares are approximate.", "A shell's centre is the mean energy of the middle 80% of its filled states, over all its element's atoms, and its marks are the means around their 10% and 90% points. Its count includes its share of the bonds, so a formally empty shell has one too.", "Energies are from the Fermi level, and states are counted down to −17 eV. A shell may have gaps between its marks, so its centre is a mean and needn't be a level. Weight in a distant band can pull a mark far out, and the centre too.", "Densities of states are of both spins, and are converged to about 5%, except beside narrow peaks and in dips. Those at the Fermi level are averaged over about 0.1 eV, so beside a steep edge they take in its tail.", "The rest of the states lies in shells that aren't named, such as most elements' outer s, or in no orbital, as between the atoms. Most metals' empty p shells aren't projected on, so their neighbours' counts and shares take in part of that weight.", "The d shell of Y is wide enough to take in part of the neighbours' states, so its weight in the filled states and at the Fermi level can be too high.", "These states are calculated without spin–orbit coupling, which would split Se 4p."], "structure": {"cell": {"a": 8.221, "c": 20.206}, "sites": [["Y", "6c", 0, 0, 0.2545], ["Y", "18h", 0.1644, 0.8356, 0.079], ["Ga", "3a", 0, 0, 0], ["As", "9e", 0.5, 0, 0], ["Se", "3b", 0, 0, 0.5], ["Se", "9d", 0.5, 0, 0.5]], "relaxed_in": "r²SCAN", "starting_structure": "a calculated one from the Alexandria database"}, "values": {"filled_shells": {"Y 4d": {"electrons_per_atom": 2.0, "centre_eV": null, "lower_mark_eV": null, "upper_mark_eV": -0.6}, "Ga 4s": {"electrons_per_atom": 1.2, "centre_eV": -6.14, "lower_mark_eV": -6.5, "upper_mark_eV": -4.5}, "Ga 4p": {"electrons_per_atom": 2.6, "centre_eV": -1.18, "lower_mark_eV": -3.5, "upper_mark_eV": -0.6}, "As 4s": {"electrons_per_atom": 1.5, "centre_eV": -11.32, "lower_mark_eV": -11.5, "upper_mark_eV": -10.9}, "As 4p": {"electrons_per_atom": 4.0, "centre_eV": -3.16, "lower_mark_eV": -4.5, "upper_mark_eV": -2.4}, "Se 4p": {"electrons_per_atom": 4.7, "centre_eV": -4.69, "lower_mark_eV": -5.6, "upper_mark_eV": -3.5}}, "states_at_the_fermi_level_per_eV_per_atom": 0.25, "mean_states_per_eV_per_atom_in_ranges_from_the_fermi_level": {"−1.5 to 0 eV": 0.33, "−0.3 to 0 eV": 0.24, "0 to 0.3 eV": 0.31, "0 to 1.5 eV": 0.44}, "shares_at_the_fermi_level_percent": {"Y 4d": 78, "Ga 4p": 7, "Se 4p": 6, "As 4p": 5, "the rest": 5}, "states_at_the_fermi_level_per_eV_per_atom_of_its_element": {"Y 4d": 0.39, "Ga 4s": 0.002, "Ga 4p": 0.27, "As 4s": 0.002, "As 4p": 0.06, "Se 4p": 0.058}}, "ground_state": {"method": "r²SCAN", "program": "our DFT code", "energy_above_hull_meV_per_atom": 8, "magnetic_order": "none"}, "notes_on_the_results": {"notes": ["Part of Y 4d lies far down, among the s bands, which pull its lower mark down to −9.3 eV, and can pull its centre too, which comes out at −3.31 eV, so neither is given as a value.", "Within 1.5 eV of the Fermi level the density of states, per eV and atom and averaged over about 0.1 eV, is highest (0.71) at the upper end of that range. Within 1.5 eV of the Fermi level it is lowest (0.057) at the lower end of that range."]}, "run_times": {"this_property": ["Our DFT code, r²SCAN single point with density of states (16 atoms, 6×6×6 k-mesh, 10×10×10 k-mesh for the density of states): 49 s on 16 vCPUs (AMD EPYC)."]}}